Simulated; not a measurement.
{"formula": "ScPd2In2", "space_group": "R-3m", "property": "Bader charges", "method": {"name": "r²SCAN, with Bader's analysis of the density", "program": "our DFT code", "known_error": "In our tests on over 100 crystals, our DFT code's and VASP's mean charges of an element differed by 0.01 e in the median, and by about 0.3 e at most, in perchlorates, where our DFT code's match a calculation with all the electrons."}, "notes": ["A Bader charge is not an oxidation state: in a salt it's usually smaller, and in an alloy it also counts how the atoms share the space.", "Our own script averages the atoms' charges, and gives any maximum of the density on a bond between two like atoms of a non-metal or metalloid to those atoms.", "Electrons between the atoms, as in an electride, count as an atom's unless the density has a maximum there."], "caution": "The crystal's structure or ground state is in some doubt; see the notes after the results.", "structure": {"cell": {"a": 4.698, "c": 14.608}, "sites": [["Sc", "3a", 0, 0, 0], ["Pd", "6c", 0, 0, 0.4067], ["In", "6c", 0, 0, 0.218]], "relaxed_in": "r²SCAN", "starting_structure": "a calculated one from the Alexandria database"}, "values": {"mean_charges_e": {"Sc": 1.57, "Pd": -0.89, "In": 0.1}, "mean_basin_volumes_Å3": {"Sc": 11.4, "Pd": 20.7, "In": 20.1}}, "ground_state": {"method": "r²SCAN", "program": "our DFT code", "energy_above_hull_meV_per_atom": 94, "magnetic_order": "none"}, "notes_on_the_results": {"notes": ["The remaining notes are on the crystal's structure and ground state.", "Another structure of this formula, one from Alexandria in space group P-3m1, lies 87 meV per atom below the crystal."]}, "run_times": {"this_property": ["Our DFT code, r²SCAN single point with Bader charges (5 atoms, 11×11×11 k-mesh): 34 s on 4 vCPUs (Intel Xeon)."]}}